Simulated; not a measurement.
{"formula": "FrSc5S8", "space_group": "C2/m", "property": "electric field gradients and quadrupole couplings", "method": {"name": "r²SCAN", "program": "dft", "known_error": "In our tests on 74 crystals, 83 quadrupole couplings of various elements lay typically 10% from the measured ones, and within 25% four times in five, though small ones can be far off."}, "notes": ["The gradients are for atoms at rest. Vzz is the tensor's principal value of largest size. A coupling is the size of eQVzz/h, for the isotope's tabulated quadrupole moment Q (Stone, IAEA, INDC(NDS)-0833, 2021). A site's number counts its element's sites in the structure's order.", "We haven't compared a gradient at Fr with measurement, so the known error doesn't cover it.", "The values leave out spin–orbit coupling.", "The remaining notes are on the crystal's structure and ground state.", "Nearly all the compounds of Fr from which the hull is built are copies of like elements' compounds, so a missing competing phase is likelier than usual.", "The gap in r²SCAN is typically 20 to 30% too narrow, by our tests."], "caution": "Some of these results are doubtful; see the notes after them.", "values": {"sites": {"Fr": {"Vzz_1e21_V_per_m2": 20.5, "asymmetry": 0.57}, "Sc1": {"Vzz_1e21_V_per_m2": -0.77, "asymmetry": 0.58, "Vzz_axis": "towards a neighbouring S", "isotope": "45Sc", "quadrupole_coupling_size_MHz": 4.11, "highest_NQR_line_MHz": 0.849}, "Sc2": {"Vzz_1e21_V_per_m2": 0.84, "asymmetry": 0.3, "Vzz_axis": "at 50° to its shortest bond (to S)", "isotope": "45Sc", "quadrupole_coupling_size_MHz": 4.49, "highest_NQR_line_MHz": 0.954}, "Sc3": {"Vzz_1e21_V_per_m2": 1.01, "asymmetry": 0.89, "Vzz_axis": "at 50° to its shortest bond (to S)", "isotope": "45Sc", "quadrupole_coupling_size_MHz": 5.37, "highest_NQR_line_MHz": 1.05}, "S1": {"Vzz_1e21_V_per_m2": 1.85, "asymmetry": 0.73, "isotope": "33S", "quadrupole_coupling_size_MHz": 3.11, "highest_NQR_line_MHz": 1.69}, "S2": {"Vzz_1e21_V_per_m2": -2.87, "asymmetry": 0.78, "isotope": "33S", "quadrupole_coupling_size_MHz": 4.81, "highest_NQR_line_MHz": 2.64}, "S3": {"Vzz_1e21_V_per_m2": 0.21, "asymmetry": 0.64, "isotope": "33S", "quadrupole_coupling_size_MHz": 0.354, "highest_NQR_line_MHz": 0.189}, "S4": {"Vzz_1e21_V_per_m2": 0.55, "asymmetry": 0.04, "isotope": "33S", "quadrupole_coupling_size_MHz": 0.926, "highest_NQR_line_MHz": 0.463}}}, "structure": {"cell": {"a": 19.185, "b": 3.752, "c": 9.375, "beta": 104.47}, "sites": [["Fr", "2a", 0, 0, 0], ["Sc", "2d", 0, 0.5, 0.5], ["Sc", "4i", 0.1577, 0, 0.4672], ["Sc", "4i", 0.2051, 0, 0.8414], ["S", "4i", 0.0779, 0, 0.6502], ["S", "4i", 0.2653, 0, 0.3462], ["S", "4i", 0.3297, 0, 0.0123], ["S", "4i", 0.4139, 0, 0.6723]], "relaxed_in": "r²SCAN", "starting_structure": "a guess, made by putting other elements into another crystal's structure, with its cell estimated from like compounds, by learned potentials and a fit to DFT's volumes"}, "ground_state": {"method": "r²SCAN", "program": "dft", "energy_above_hull_meV_per_atom": 0, "magnetic_order": "none"}, "notes_on_the_results": {"notes": ["Where the asymmetry is near 1, Vzz's sign and axis say little."]}, "run_times": {"this_property": ["r²SCAN single point with electric field gradients (14 atoms, 144 k-points): 7 s on 16 vCPUs (Intel Xeon)."]}}